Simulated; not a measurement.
{"formula": "GaAlAs2", "space_group": "I-42d", "property": "electric field gradients and quadrupole couplings", "method": {"name": "r²SCAN", "program": "dft", "known_error": "In our tests on 74 crystals, 83 quadrupole couplings of various elements lay typically 10% from the measured ones, and within 25% four times in five, though small ones can be far off."}, "notes": ["The gradients are for atoms at rest. Vzz is the tensor's principal value of largest size. A coupling is the size of eQVzz/h, for the isotope's tabulated quadrupole moment Q (Stone, IAEA, INDC(NDS)-0833, 2021).", "The remaining notes are on the crystal's structure and ground state.", "The gap in r²SCAN is typically 20 to 30% too narrow, by our tests."], "caution": "Some of these results are doubtful; see the notes after them.", "values": {"sites": {"Ga": {"Vzz_1e21_V_per_m2": 0.016, "asymmetry": 0.0, "isotope": "69Ga", "quadrupole_coupling_size_MHz": 0.065, "highest_NQR_line_MHz": 0.033}, "Al": {"Vzz_1e21_V_per_m2": 0.0}, "As": {"Vzz_1e21_V_per_m2": -4.78, "asymmetry": 0.94, "Vzz_axis": "at 35° to its shortest bond (to Al)", "isotope": "75As", "quadrupole_coupling_size_MHz": 36.0, "highest_NQR_line_MHz": 20.5}}}, "structure": {"cell": {"a": 5.672, "c": 11.349}, "sites": [["Ga", "4a", 0, 0, 0], ["Al", "4b", 0, 0, 0.5], ["As", "8d", 0.2501, 0.25, 0.125]], "relaxed_in": "r²SCAN", "starting_structure": "a calculated one from the Alexandria database"}, "ground_state": {"method": "r²SCAN", "program": "dft", "energy_above_hull_meV_per_atom": 4, "magnetic_order": "none"}, "notes_on_the_results": {"notes": ["By Löwdin's projections, As's p orbital along the axis of Vzz holds 1.30 electrons, and the two across it 1.24 each on average. These counts move charge from anions to cations, so they compare only between sites with like neighbours, and to about 0.03 electron. In our tests an imbalance of under 0.2 electron followed the gradient poorly.", "At Al, Vzz is under 0.005 in size, and is counted as zero.", "Where the asymmetry is near 1, Vzz's sign and axis say little."]}, "run_times": {"this_property": ["r²SCAN single point with electric field gradients (8 atoms, 200 k-points): 8 s on 4 vCPUs (AMD EPYC).", "r²SCAN single point (8 atoms, 200 k-points): 8 s on 4 vCPUs (AMD EPYC).", "Together these used 64 vCPU-seconds."]}}